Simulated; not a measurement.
{"formula": "AuCOCl", "space_group": "Cmcm", "property": "orbital make-up of the electronic states", "method": {"name": "r²SCAN+rVV10, with Löwdin's projections of the states", "program": "our DFT code", "known_error": "In our tests on 61 crystals, our DFT code and VASP agreed within 0.05 eV on a centre and 1 point on a share nine times in ten, but another choice of orbitals often changes a share by 10 to 60% of itself, and typically moves a centre by 0.1 eV, or by 0.3 for an early metal's d and 0.7 for a metal's p."}, "notes": ["Our DFT code projects the states on free atoms' orbitals, made orthogonal by Löwdin's method, and our own script averages over energy, so counts and shares are approximate.", "A shell's centre is the mean energy of the middle 80% of its filled states, over all its element's atoms, and its marks are the means around their 10% and 90% points. Its count includes its share of the bonds, so a formally empty shell has one too.", "What a shell has below the lowest energy that is counted, as in the 2s bands of N, O and F, is left out, so its count can be short.", "Energies are from the valence-band top, and states are counted down to −12 eV. A shell may have gaps between its marks, so its centre is a mean and needn't be a level. Weight in a distant band can pull a mark far out, and the centre too.", "The shares of the highest filled and the lowest empty state are means over any states that are degenerate with them. Those within 0.3 eV can differ, since a flatter band nearby can outweigh that state.", "The rest of the states lies in shells that aren't named, such as most elements' outer s, or in no orbital, as between the atoms. At the lowest empty state it is so large that the named shells are a poor description. Most metals' empty p shells aren't projected on, so their neighbours' counts and shares take in part of that weight.", "These states are calculated without spin–orbit coupling, which would split Au 5d.", "The remaining notes are on the crystal's structure and ground state.", "In a crystal of molecules, the gap in r²SCAN+rVV10 was typically 35 to 45% narrower than by G₀W₀ in our tests.", "With spin–orbit coupling a gap in r²SCAN+rVV10 is usually too narrow, so it needn't be nearer the real one than the gap without."], "caution": "The crystal's structure or ground state is in some doubt; see the notes after the results.", "values": {"filled_shells": {"Au 5d": {"electrons_per_atom": 9.4, "centre_eV": -3.26, "lower_mark_eV": -5.4, "upper_mark_eV": -1.5}, "C 2p": {"electrons_per_atom": 2.1, "centre_eV": -6.71, "lower_mark_eV": -9.0, "upper_mark_eV": -4.4}, "O 2p": {"electrons_per_atom": 4.3, "centre_eV": -6.65, "lower_mark_eV": -8.7, "upper_mark_eV": -4.2}, "Cl 3p": {"electrons_per_atom": 5.5, "centre_eV": -2.07, "lower_mark_eV": -4.0, "upper_mark_eV": -0.9}}, "shares_within_0.3_eV_of_the_valence_band_top_percent": {"Au 5d": 46, "Cl 3p": 24, "C 2p": 2, "O 2p": 1, "the rest": 28}, "shares_within_0.3_eV_of_the_conduction_band_bottom_percent": {"C 2p": 35, "O 2p": 13, "Cl 3p": 10, "Au 5d": 5, "the rest": 37}, "shares_of_the_highest_filled_state_percent": {"Au 5d": 50, "Cl 3p": 20, "C 2p": 2, "O 2p": 1, "the rest": 28}, "shares_of_the_lowest_empty_state_percent": {"C 2p": 31, "Cl 3p": 11, "O 2p": 11, "Au 5d": 4, "the rest": 43}}, "structure": {"cell": {"a": 3.813, "b": 16.18, "c": 5.269}, "sites": [["Au", "4c", 0, 0.237, 0.25], ["C", "4c", 0, 0.1192, 0.25], ["O", "4c", 0, 0.0495, 0.25], ["Cl", "4c", 0, 0.3773, 0.25]], "relaxed_in": "r²SCAN+rVV10", "starting_structure": "a calculated one from the Materials Project"}, "ground_state": {"method": "r²SCAN+rVV10", "program": "our DFT code", "energy_above_hull_meV_per_atom": 147, "magnetic_order": "none"}, "notes_on_the_results": {"notes": ["The remaining notes are on the crystal's structure and ground state.", "Learned potentials relaxed some other structures of this formula and put them higher, and DFT didn't calculate them, so one may still be lower."]}, "run_times": {"this_property": ["Our DFT code, r²SCAN+rVV10 single point with density of states (8 atoms, 245 k-points, 2,475-point k-mesh for the density of states): 17 s on 16 vCPUs (AMD EPYC)."]}}